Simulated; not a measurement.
{"formula": "Nb2SnC", "space_group": "P6_3/mmc", "property": "the elastic constants, and the bulk, shear and Young's moduli", "method": {"name": "small strains, starting from the crystal as relaxed in r²SCAN", "program": "VASP 6.6.1", "run_in": "r²SCAN", "as_run": ["VASP strained the relaxed crystal, in r²SCAN."], "in_general": "The cell is strained slightly along each independent direction, its atoms are relaxed, and the elastic constants are read from the stresses, in the ground state's own method and magnetic order. The moduli are Hill's means for a dense polycrystal at 0 K. They say how a perfect crystal gives at first, and nothing of when it yields or breaks. Our DFT code, VASP or ABINIT gives the forces and stresses, and our own scripts fit the constants to them. Outside our DFT code they also relax the atoms, and they correct VASP's stress for its cutoff."}, "notes": ["VASP strained the relaxed crystal, in r²SCAN."], "values": {"bulk_modulus_in_GPa": 170, "shear_modulus_in_GPa": 83, "Young's_modulus_in_GPa": 215}, "structure": {"cell": {"a": 3.27, "c": 13.77}, "sites": [["Nb", "4f", "1/3", "2/3", 0.5823], ["Sn", "2c", "1/3", "2/3", 0.25], ["C", "2a", 0, 0, 0]], "relaxed_in": "r²SCAN", "starting_structure": "a calculated one from the Materials Project"}, "notes_on_the_results": {"notes": ["Elastic constants in GPa (atoms relaxed under strains of about 2%, x along a and y in the plane of a and b): C₁₁ = 260, C₁₂ = 103, C₁₃ = 136, C₃₃ = 266, C₄₄ = 105.", "A polycrystal, by Hill's mean: bulk modulus 170 GPa, shear modulus 83.3 GPa, Young's modulus 215 GPa, Poisson's ratio 0.29."]}, "run_times": {"this_calculation": ["The learned potential PET-OMat, finite-difference Hessian to precondition DFT's relaxation, 4 runs (8 atoms): 8 to 10 s each on 4 vCPUs (AMD EPYC), summing to 36 s.", "VASP, r²SCAN relaxation in a fixed cell for the elastic constants, 2 runs (8 atoms, 2,205 k-points): 6.5 min (2 steps) and 11 min (3 steps) on 16 vCPUs (AMD EPYC).", "VASP, r²SCAN relaxation in a fixed cell for the elastic constants, 2 runs (8 atoms, 2,205 k-points, 3 steps): 28 to 33 min each on 32 vCPUs (AMD EPYC).", "Together these used 37 vCPU-hours."]}}